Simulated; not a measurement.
{"formula": "La3MoO7", "space_group": "Pmn2_1", "property": "relaxed structure and formation energy", "method": {"name": "r²SCAN+U (U = 2.7 eV on Mo)", "program": "dft", "known_error": "On oxides and halides with a U in our tests, it missed measured formation enthalpies by 0.03 eV per atom and volumes by 1% on average."}, "notes": ["A learned potential took the relaxation's first steps, and DFT finished it. No distortion of lower symmetry was looked for, except any that an order of spins or orbitals brings, so the crystal may be unstable against one.", "The hull is built from a list of measured and predicted phases of these elements, in the same method. Most of those were relaxed by a learned potential and then loosely by DFT, which in a few left the potential's cell as it was.", "The energies of the metals with a U, and of O₂, F₂ and Cl₂, each have a shift that is fitted to measured formation enthalpies.", "A label such as La1 counts that element's sites, in the structure's order.", "The formation energy is relative to double hcp La, Mo's fitted energy and O₂'s fitted energy.", "The gap in r²SCAN+U may be too narrow, but a U on Mo or W can also open a gap in a crystal that is really a metal.", "r²SCAN+U can choose the wrong magnetic order, or give one to a crystal that really has none.", "A U can give moments to a compound with one d electron that really has none, as it does the metal SrVO₃, and VO₂, whose ions really pair.", "With a U, an order of the d orbitals can distort a crystal far more than it really does."], "caution": "Some of these results are doubtful; see the notes after them.", "structure": {"cell": {"a": 11.149, "b": 7.716, "c": 7.625}, "sites": [["La", "2a", 0, 0.2414, 0], ["La", "2a", 0, 0.7419, 0.0624], ["La", "4b", 0.2216, 0.499, 0.7301], ["La", "4b", 0.2244, 0.9982, 0.3407], ["Mo", "2a", 0, 0.2534, 0.5319], ["Mo", "2a", 0, 0.7527, 0.5367], ["O", "2a", 0, 0.0043, 0.4631], ["O", "2a", 0, 0.5037, 0.6081], ["O", "4b", 0.12, 0.7139, 0.344], ["O", "4b", 0.1214, 0.2148, 0.7324], ["O", "4b", 0.1259, 0.7906, 0.7065], ["O", "4b", 0.1311, 0.4956, 0.0109], ["O", "4b", 0.1316, 0.9974, 0.0641], ["O", "4b", 0.1336, 0.2922, 0.3842]], "relaxed_in": "r²SCAN+U (U = 2.7 eV on Mo)", "before_relaxation": {"source": "a calculated one from the Materials Project", "space_group": "Pnma", "cell": {"a": 7.769, "b": 11.208, "c": 7.593}, "sites": [["La", "4c", 0.0019, 0.25, 0.244], ["La", "8d", 0.2496, 0.0242, 0.5517], ["Mo", "4c", 0.4973, 0.25, 0.7485], ["O", "4c", 0.2466, 0.25, 0.6887], ["O", "8d", 0.0318, 0.1264, 0.9419], ["O", "8d", 0.0374, 0.6232, 0.4297], ["O", "8d", 0.2487, 0.6198, 0.7763]]}}, "values": {"formation_energy_eV_per_atom": -3.315, "energy_above_hull_meV_per_atom": 6, "band_gap_eV": 1.25, "gap_is_direct": true, "least_direct_gap_eV": 1.25, "density_g_per_cm3": 6.32, "volume_Å3_per_atom": 14.91, "magnetic_order": "ferromagnetic", "kind_of_order_is_decided_in_this_method": false, "net_moment_μB_per_formula_unit": 1.0, "dimensions_of_bonding": 3, "is_polar": true, "nearest_neighbours_Å": {"Mo–O": 1.89, "La–O": 2.34}, "neighbours": {"La1": "8 O (6 at 2.44 to 2.46 and 2 at 3.31 Å) [1 more O at 3.61 Å]", "La2": "8 O (6 at 2.43 to 2.54 and 2 at 3.08 Å) [distorted LaO₈ cube; 1 more O at 3.67 Å]", "La3 and La4": "7 O at 2.34 to 2.67 Å [distorted LaO₇ pentagonal bipyramid; more O from 3.23 Å]", "Mo1 and Mo2": "6 O at 1.89 to 2.06 Å [MoO₆ octahedron, angles 82 to 104°]", "O1 and O2": "2 Mo at 1.99 to 2.02 Å (147 to 149° apart) and 2 La at 2.64 to 2.67 Å", "O3 and O4": "1 Mo at 2.01 to 2.06 Å and 3 La at 2.46 to 2.56 Å", "O5": "1 Mo at 1.93 Å and 3 La (1 at 2.50, 1 at 2.55 and 1 at 3.08 Å)", "O6 and O7": "4 La at 2.34 to 2.46 Å", "O8": "1 Mo at 1.89 Å and 4 La (2 at 2.51 to 2.57 and 2 at 3.23 to 3.31 Å)"}, "shortest_distances_of_other_pairs_Å": {"La–Mo": 3.46, "La–La": 3.78, "Mo–Mo": 3.85}, "lowest_mixture_of_other_formulas": [{"formula": "La5Mo2O12", "space_group": "C2", "share_of_atoms": 0.576, "formation_energy_eV_per_atom": -3.273, "structure_is_by_analogy": true}, {"formula": "La2MoO6", "space_group": "I4_1/acd", "share_of_atoms": 0.273, "formation_energy_eV_per_atom": -3.151, "structure_is_from": "the Materials Project"}, {"formula": "La2O3", "space_group": "P-3m1", "share_of_atoms": 0.151, "formation_energy_eV_per_atom": -3.771, "structure_is_from": "the Materials Project"}], "energy_above_that_mixture_meV_per_atom": 0}, "notes_on_the_results": {"notes": ["The crystal's relaxation began in space group Pnma with 44 atoms in the primitive cell, and didn't keep that symmetry.", "Without a learned potential's first steps, DFT ends in a similar structure, which isn't clearly lower.", "The crystal lies 6 meV per atom above another structure of this formula, one from the Materials Project in space group P2_12_12_1. That structure has a formation energy of −3.321 eV per atom and 14.9 Å³ per atom, and is listed with 44 atoms in its primitive cell. On its own mesh of k-points, that structure's gap is 1.6 eV in r²SCAN+U (a full calculation may find another magnetic order, and a gap that differs by about 1 eV). The Materials Project or the COD lists a sample in that space group.", "The magnetic order is undecided, since the lowest states are too close to rank with confidence.", "The gap depends on the order: in r²SCAN+U and on the same k-points, another state, with opposed spins and no net moment, has a gap that is 0.10 eV wider.", "Occupations of the d shells' natural orbitals, out of 1 for each spin, with U = 2.7 eV on Mo: Mo2, majority 0.95, 0.41, 0.40, 0.33, 0.32 and minority 0.39, 0.36, 0.29, 0.27, 0.24; Mo1, majority 0.96, 0.41, 0.38 × 2, 0.32 and minority 0.38, 0.36, 0.29, 0.28, 0.20.", "The electrons with a U may settle in several states, and this is the lowest that a search found in this cell. The orbitals with a U have less symmetry than the starting structure, and the atoms were free to follow.", "The band gap is direct, at Γ. Both edges of the gap belong to the majority spin."]}, "run_times": {"relaxation_and_ground_state": ["The learned potential PET-MAD, first guess at the structure, which DFT may not use (44 atoms): 12 s on 4 vCPUs (AMD EPYC).", "r²SCAN+U single point, 46 runs (spin-polarised): from 33 s (44 atoms, 16 k-points, light settings) to 5.2 min (88 atoms, 8 k-points, light settings) on 16 vCPUs, summing to 66 min.", "r²SCAN+U single point, 6 runs (44 atoms, light settings): from 45 s (8 k-points, spin-polarised) to 47 s (18 k-points) on 4 vCPUs (AMD EPYC), summing to 4.6 min.", "r²SCAN+U search for the lowest filling of the orbitals, 6 runs (44 atoms, 4 k-points, spin-polarised, light settings): 35 s to 29 min each on 4 vCPUs, summing to 86 min.", "r²SCAN+U relaxation, 10 runs (44 atoms, spin-polarised): from 74 s (12 k-points, 2 steps) to 11 min (18 k-points, 8 steps) on 16 vCPUs, summing to 65 min.", "r²SCAN+U single point with band energies, 2 runs (44 atoms, 72 k-points, spin-polarised): 2.5 min (bands at 4 k-points) and 8.3 min (bands at 54 k-points) on 16 vCPUs (AMD EPYC).", "Together these used 44 vCPU-hours."]}}